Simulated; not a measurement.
{"formula": "Y5Mg", "space_group": "C2/m", "property": "electric field gradients and quadrupole couplings", "method": {"name": "r²SCAN", "program": "dft", "known_error": "These runs use the DFT code's usual PAW data, as the ground state did."}, "notes": ["The gradients are for atoms at rest. Vzz is the tensor's principal value of largest size. A coupling is the size of eQVzz/h, for the isotope's tabulated quadrupole moment Q (Stone, IAEA, INDC(NDS)-0833, 2021). A site's number counts its element's sites in the structure's order.", "The gradients are those of the magnetic state, whose order, uneven filling of the orbitals or slight distortion can give a site a gradient or an asymmetry that the structure's symmetry forbids. Where it makes a site's atoms differ, the largest is given. An NQR line leaves out the hyperfine field of that order, which would split it."], "caution": "Some of these results are doubtful; see the notes after them.", "structure": {"cell": {"a": 11.993, "b": 5.474, "c": 6.869, "beta": 123.13}, "sites": [["Y", "2a", 0, 0, 0], ["Y", "4i", 0.3056, 0, 0.6622], ["Y", "4i", 0.3531, 0, 0.1972], ["Mg", "2c", 0, 0, 0.5]], "relaxed_in": "r²SCAN", "starting_structure": "a calculated one from the Alexandria database"}, "values": {"sites": {"Y1": {"Vzz_1e21_V_per_m2": -5.31, "asymmetry": 0.65}, "Y2": {"Vzz_1e21_V_per_m2": -4.56, "asymmetry": 0.77}, "Y3": {"Vzz_1e21_V_per_m2": 3.52, "asymmetry": 0.42}, "Mg": {"Vzz_1e21_V_per_m2": 0.38, "asymmetry": 0.06, "Vzz_axis": "at 66° to its shortest bond (to Y)", "isotope": "25Mg", "quadrupole_coupling_size_MHz": 1.8, "highest_NQR_line_MHz": 0.541}}}, "ground_state": {"method": "r²SCAN", "program": "dft", "energy_above_hull_meV_per_atom": 66, "magnetic_order": "antiferromagnetic"}, "notes_on_the_results": {"notes": ["At Y1, Y2 and Y3, a coarser mesh of k-points may change the gradient by up to a quarter, or by 0.04 × 10²¹ V/m² where it is small.", "The remaining notes are on the crystal's structure and ground state.", "Another structure of this formula, one from Alexandria in space group P4/mmm, lies 32 meV per atom below the crystal.", "Only some starts reach its moments, and DFT often gives such a metal moments that the real one lacks, so this one's may not be real."]}, "run_times": {"this_property": ["r²SCAN single point with electric field gradients (6 atoms, 2,048 k-points, spin-polarised): 5.2 min on 16 vCPUs (Intel Xeon).", "r²SCAN single point with electric field gradients on a coarser k-mesh as a check (6 atoms, 1,080 k-points, spin-polarised): 2.8 min on 16 vCPUs (Intel Xeon).", "Together these used 2.1 vCPU-hours."]}}